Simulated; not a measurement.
{"material": "amorphous Zr₀.₉La₀.₁O₁.₄₂N₀.₃₅ on monolayer WS₂", "family": "amorphous insulators on monolayer channels", "design": {"channel": "WS2", "host": "Zr", "guest": "La", "share": 0.1, "nitrogen": 0.2}, "what": "one cell of amorphous Zr₀.₉La₀.₁O₁.₄₂N₀.₃₅", "formula": "La4Zr35N14O55", "method": "Quenched from the melt with the learned potential PET-MAD, which also gave the vibrations, and relaxed with its cell in r²SCAN (our DFT code). The gap with vibrations is from one snapshot, so its difference from the gap at rest is noisy. A gap is at Γ. It passes over one filled level for every 20 anions, and up to as many empty ones that are spread over fewer than ten atoms. The optical permittivity is from r²SCAN in VASP.", "check_against_measurements": {"summary": "This method failed its check, against 20 barriers for holes by photoemission on MoS₂ and WS₂ of one or more layers. A change of insulator was 1.31 eV off (root mean square), where 0.5 was allowed and predicting no change gives 1.28. The values were 1.0 eV off, and the worst, one each of TiO₂ and ZnO, 2.5 eV. Three changes of channel on silica were 0.95 eV off, against 0.57. Six conduction edges by internal photoemission were from 0.4 eV too low to 1.4 eV too high. These figures are from before hydrogen was tethered to the anions in the melt. The channel's gap, which the barrier for electrons subtracts, is unchecked, as are the density, the permittivity and the bonds.", "properties": {}}, "caveats": ["By our own rule, a cell is partly crystallised if its cations' strongest Bragg peak is over half a perfect crystal's. Glassy ones have 0.15 to 0.4 of it, and some lie between.", "The hybrid's gaps of these glasses can miss those of real films by about 2 eV either way. Silica's is 9.9 eV against a measured 8.9 (Afanas'ev and Stesmans, 2000)."], "quench_ps": 14.1, "partly_crystallised": false, "density_g_cm3": 5.487, "optical_permittivity_zz": 5.122, "gap_ev": {"r2scan": 3.372, "hse06": 4.215, "dielectric_dependent_pbe0": 4.524, "dielectric_dependent_pbe0_with_vibrations": 4.303}, "cations": {"La": {"anions_around": 7.75, "median_bond_angstrom": 2.593}, "Zr": {"anions_around": 6.114, "median_bond_angstrom": 2.129}}, "largest_force_left_ev_angstrom": 0.049, "structure_from_learned_potential": {"lattice_angstrom": [[11.334, 0.0, 0.0], [0.0, 11.334, 0.0], [0.0, 0.0, 11.334]], "sites_fractional": [["Zr", 0.6594, 0.0084, 0.642], ["O", 0.0611, 0.5245, 0.6199], ["O", 0.2906, 0.9932, 0.7851], ["Zr", 0.3806, 0.1036, 0.6697], ["Zr", 0.2038, 0.0841, 0.4139], ["O", 0.1315, 0.2566, 0.9892], ["O", 0.625, 0.2859, 0.8398], ["Zr", 0.5311, 0.4285, 0.1461], ["O", 0.406, 0.0355, 0.0461], ["O", 0.2562, 0.811, 0.03], ["N", 0.8198, 0.3851, 0.7255], ["O", 0.4489, 0.6895, 0.4372], ["O", 0.9059, 0.4804, 0.3721], ["N", 0.0025, 0.8572, 0.5998], ["Zr", 0.7876, 0.7686, 0.4806], ["La", 0.7402, 0.1779, 0.2009], ["Zr", 0.3496, 0.8229, 0.5103], ["O", 0.3862, 0.2335, 0.8004], ["Zr", 0.5945, 0.6685, 0.9429], ["Zr", 0.7963, 0.9992, 0.9248], ["O", 0.9576, 0.2383, 0.1694], ["Zr", 0.6464, 0.327, 0.6546], ["Zr", 0.9001, 0.0775, 0.4954], ["Zr", 0.2984, 0.9429, 0.1746], ["O", 0.2738, 0.4542, 0.4759], ["O", 0.601, 0.7521, 0.1051], ["O", 0.8693, 0.6537, 0.6181], ["Zr", 0.9175, 0.2288, 0.7424], ["N", 0.0376, 0.0148, 0.4], ["O", 0.5292, 0.0416, 0.7644], ["O", 0.7573, 0.9687, 0.4704], ["O", 0.1748, 0.796, 0.7838], ["Zr", 0.0846, 0.8145, 0.9501], ["Zr", 0.4215, 0.4546, 0.8243], ["O", 0.5563, 0.4832, 0.9652], ["Zr", 0.7198, 0.4832, 0.3479], ["O", 0.2432, 0.9883, 0.5707], ["N", 0.4209, 0.7683, 0.6625], ["N", 0.4018, 0.6341, 0.8814], ["Zr", 0.0785, 0.8335, 0.4243], ["La", 0.8102, 0.8148, 0.1695], ["N", 0.96, 0.7215, 0.8386], ["La", 0.2817, 0.2415, 0.1299], ["Zr", 0.5125, 0.6972, 0.2616], ["Zr", 0.0023, 0.312, 0.3296], ["Zr", 0.0179, 0.1268, 0.0447], ["O", 0.8671, 0.5827, 0.1523], ["Zr", 0.175, 0.3738, 0.6013], ["N", 0.9264, 0.7496, 0.3579], ["O", 0.6175, 0.3459, 0.2945], ["Zr", 0.9985, 0.6082, 0.2654], ["Zr", 0.5533, 0.9268, 0.0699], ["Zr", 0.2645, 0.5241, 0.3158], ["O", 0.3364, 0.1039, 0.288], ["Zr", 0.2902, 0.6143, 0.0222], ["O", 0.0112, 0.103, 0.6454], ["O", 0.8897, 0.0062, 0.0843], ["O", 0.8613, 0.2033, 0.3769], ["O", 0.2402, 0.9025, 0.3501], ["O", 0.0428, 0.9801, 0.8858], ["N", 0.1215, 0.5867, 0.9631], ["O", 0.5953, 0.1286, 0.3446], ["O", 0.0765, 0.3082, 0.753], ["O", 0.1592, 0.674, 0.3154], ["N", 0.7539, 0.8249, 0.9497], ["O", 0.4783, 0.265, 0.0598], ["N", 0.3788, 0.5994, 0.1838], ["O", 0.711, 0.3463, 0.0842], ["O", 0.003, 0.7512, 0.0957], ["O", 0.6788, 0.9754, 0.1951], ["Zr", 0.0547, 0.6976, 0.6752], ["N", 0.7909, 0.9586, 0.75], ["O", 0.4805, 0.971, 0.5143], ["Zr", 0.5525, 0.6466, 0.6134], ["O", 0.6458, 0.0723, 0.9875], ["O", 0.5348, 0.1968, 0.5935], ["O", 0.509, 0.8406, 0.9169], ["O", 0.6693, 0.8156, 0.6114], ["O", 0.2776, 0.2139, 0.5546], ["O", 0.3795, 0.3802, 0.2535], ["O", 0.1111, 0.4554, 0.2497], ["O", 0.1936, 0.7413, 0.5406], ["O", 0.0068, 0.3274, 0.5247], ["O", 0.6394, 0.6709, 0.7701], ["O", 0.7601, 0.5726, 0.9294], ["O", 0.774, 0.1625, 0.6301], ["Zr", 0.7518, 0.3971, 0.9249], ["Zr", 0.8868, 0.4697, 0.5803], ["O", 0.3015, 0.429, 0.9836], ["N", 0.5247, 0.4712, 0.6713], ["O", 0.2545, 0.4444, 0.751], ["N", 0.4604, 0.8834, 0.2349], ["Zr", 0.1334, 0.4097, 0.8977], ["O", 0.1585, 0.2432, 0.3393], ["Zr", 0.9346, 0.5986, 0.9828], ["Zr", 0.5061, 0.1675, 0.9161], ["Zr", 0.7914, 0.776, 0.773], ["La", 0.4573, 0.2584, 0.4071], ["N", 0.624, 0.562, 0.2259], ["O", 0.8822, 0.1769, 0.9071], ["O", 0.9412, 0.4234, 0.94], ["O", 0.7293, 0.389, 0.5083], ["Zr", 0.364, 0.8196, 0.8193], ["O", 0.6881, 0.6103, 0.4794], ["O", 0.6701, 0.7944, 0.3439], ["Zr", 0.1123, 0.968, 0.7078], ["Zr", 0.5819, 0.9583, 0.357], ["O", 0.1583, 0.0509, 0.1231]]}, "structure_after_r2scan": {"lattice_angstrom": [[11.252, 0.104, 0.113], [0.104, 11.417, -0.349], [0.113, -0.349, 11.378]], "sites_fractional": [["Zr", 0.6641, 0.0107, 0.6471], ["O", 0.0631, 0.5216, 0.6273], ["O", 0.2913, 0.9867, 0.7794], ["Zr", 0.383, 0.0981, 0.6703], ["Zr", 0.2054, 0.0767, 0.4134], ["O", 0.1338, 0.2636, 0.9909], ["O", 0.6177, 0.2847, 0.8434], ["Zr", 0.5317, 0.4289, 0.1507], ["O", 0.4176, 0.0287, 0.0362], ["O", 0.2599, 0.814, 0.0109], ["N", 0.8181, 0.3817, 0.7364], ["O", 0.4065, 0.6765, 0.4022], ["O", 0.8956, 0.4745, 0.3733], ["N", 1.0, 0.857, 0.5931], ["Zr", 0.7754, 0.7677, 0.4823], ["La", 0.742, 0.1779, 0.2056], ["Zr", 0.3467, 0.817, 0.5091], ["O", 0.3849, 0.2268, 0.8064], ["Zr", 0.5927, 0.6571, 0.9393], ["Zr", 0.8039, 0.0121, 0.9301], ["O", 0.9637, 0.2475, 0.1744], ["Zr", 0.6513, 0.3157, 0.6614], ["Zr", 0.897, 0.0765, 0.4913], ["Zr", 0.3071, 0.9552, 0.1679], ["O", 0.2797, 0.4516, 0.48], ["O", 0.6144, 0.7443, 0.0987], ["O", 0.8659, 0.6495, 0.6058], ["Zr", 0.9209, 0.2276, 0.7465], ["N", 0.0388, 0.0097, 0.395], ["O", 0.5259, 0.033, 0.7683], ["O", 0.7541, 0.9671, 0.4721], ["O", 0.1745, 0.7952, 0.7684], ["Zr", 0.0881, 0.8228, 0.9375], ["Zr", 0.4243, 0.4335, 0.8308], ["O", 0.5601, 0.4777, 0.9707], ["Zr", 0.7079, 0.4831, 0.3628], ["O", 0.2386, 0.9802, 0.5662], ["N", 0.4192, 0.7586, 0.6553], ["N", 0.4081, 0.6231, 0.874], ["Zr", 0.0763, 0.8309, 0.4147], ["La", 0.8186, 0.8172, 0.1743], ["N", 0.9582, 0.7266, 0.8274], ["La", 0.2654, 0.2639, 0.1492], ["Zr", 0.5148, 0.6996, 0.249], ["Zr", 0.0029, 0.3102, 0.3381], ["Zr", 0.0249, 0.1338, 0.0415], ["O", 0.8896, 0.5981, 0.1457], ["Zr", 0.1796, 0.3732, 0.6002], ["N", 0.9204, 0.746, 0.3598], ["O", 0.6106, 0.3498, 0.3039], ["Zr", 0.9968, 0.5909, 0.275], ["Zr", 0.5691, 0.9215, 0.0602], ["Zr", 0.2818, 0.5472, 0.3309], ["O", 0.3384, 0.1045, 0.2851], ["Zr", 0.2922, 0.6183, 0.0164], ["O", 0.0136, 0.1027, 0.6383], ["O", 0.8898, 0.0279, 0.09], ["O", 0.8621, 0.1986, 0.3789], ["O", 0.2435, 0.9015, 0.3384], ["O", 0.0403, 0.9881, 0.8834], ["N", 0.1233, 0.5933, 0.9527], ["O", 0.5909, 0.134, 0.3509], ["O", 0.0778, 0.3066, 0.7501], ["O", 0.1525, 0.6753, 0.297], ["N", 0.7505, 0.8431, 0.95], ["O", 0.4621, 0.269, 0.0637], ["N", 0.3872, 0.5933, 0.1705], ["O", 0.7074, 0.341, 0.0891], ["O", 0.9925, 0.7783, 0.0695], ["O", 0.6838, 0.9749, 0.1983], ["Zr", 0.0521, 0.6983, 0.6632], ["N", 0.7981, 0.9735, 0.7547], ["O", 0.4723, 0.9621, 0.5096], ["Zr", 0.5481, 0.6259, 0.6361], ["O", 0.6478, 0.0796, 0.9963], ["O", 0.5398, 0.1814, 0.5998], ["O", 0.5097, 0.8272, 0.9141], ["O", 0.6752, 0.8257, 0.6263], ["O", 0.2836, 0.207, 0.5566], ["O", 0.3814, 0.393, 0.2669], ["O", 0.1205, 0.4484, 0.2714], ["O", 0.1896, 0.7327, 0.5239], ["O", 0.0034, 0.3274, 0.5286], ["O", 0.6533, 0.6634, 0.7694], ["O", 0.7603, 0.5705, 0.9393], ["O", 0.7785, 0.164, 0.6296], ["Zr", 0.7527, 0.3944, 0.9336], ["Zr", 0.8863, 0.4636, 0.5932], ["O", 0.2984, 0.4332, 0.9822], ["N", 0.5193, 0.4526, 0.6731], ["O", 0.26, 0.4324, 0.7504], ["N", 0.4668, 0.8853, 0.2202], ["Zr", 0.1336, 0.4093, 0.8962], ["O", 0.1591, 0.2361, 0.3512], ["Zr", 0.9391, 0.6091, 0.9719], ["Zr", 0.5004, 0.16, 0.9248], ["Zr", 0.7903, 0.7897, 0.775], ["La", 0.45, 0.2695, 0.4188], ["N", 0.6305, 0.5608, 0.2321], ["O", 0.8816, 0.1904, 0.9119], ["O", 0.9463, 0.4298, 0.9396], ["O", 0.7285, 0.3965, 0.5232], ["Zr", 0.3634, 0.8203, 0.8179], ["O", 0.6586, 0.6172, 0.4873], ["O", 0.6579, 0.7956, 0.3497], ["Zr", 0.1077, 0.9673, 0.6998], ["Zr", 0.575, 0.9648, 0.3523], ["O", 0.1645, 0.0604, 0.1164]]}, "run_times": ["r²SCAN and HSE06 on the channel in our DFT code, 2 runs (3 to 12 atoms): 22 to 28 s each on 16 vCPUs (AMD EPYC, Intel Xeon).", "melt, quench and vibrations of the glass with PET-MAD, 6 runs (108 atoms): 1,938 to 2,370 s each on 4 vCPUs (AMD EPYC).", "r²SCAN relaxation of the glass in our DFT code, 6 runs (108 atoms): 148 to 864 s each on 16 vCPUs (AMD EPYC, Intel Xeon).", "levels of the glass in our DFT code, once with HSE06 and twice with dielectric-dependent PBE0, 6 runs (108 atoms): 274 to 532 s each on 16 vCPUs (AMD EPYC, Intel Xeon).", "melt and quench of the film with PET-MAD, 16 runs (123 atoms): 1,666 to 1,966 s each on 4 vCPUs (AMD EPYC).", "relaxation of the sheet on the film with PET-MAD and D3, 16 runs (159 atoms): 408 to 501 s each on 4 vCPUs (AMD EPYC).", "r²SCAN+rVV10 relaxation of the stack in our DFT code, 16 runs (159 atoms): 70 to 209 s each on 16 vCPUs (AMD EPYC, Intel Xeon)."]}